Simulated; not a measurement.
{"formula": "MnIr3", "space_group": "Cmmm", "property": "altermagnetism and spin splitting", "method": {"name": "r²SCAN", "program": "dft", "known_error": "Its classing of a given order agreed with a second analysis for all 137 antiferromagnets in our tests, so it is as sure as the calculated order and structure."}, "notes": ["In the calculated order, spins are opposed in half of the Mn–Mn pairs at 2.72 Å. The real crystal's pattern can be another.", "The values leave out spin–orbit coupling.", "The remaining notes are on the crystal's structure and ground state.", "A non-collinear magnetic order, of which none was calculated, may be lower.", "r²SCAN can give a metal moments that are too large, or that the real one lacks, and can choose the wrong order."], "caution": "The crystal's structure or ground state is in some doubt; see the notes after the results.", "structure": {"cell": {"a": 5.42, "b": 7.609, "c": 2.719}, "sites": [["Mn", "2a", 0, 0, 0], ["Ir", "2b", 0.5, 0, 0], ["Ir", "4f", 0.25, 0.25, 0.5]], "relaxed_in": "r²SCAN", "starting_structure": "a calculated one from the Alexandria database"}, "values": {"is_altermagnet": false, "largest_spin_moment_within_a_sphere_μB": 3.61}, "ground_state": {"method": "r²SCAN", "program": "dft", "energy_above_hull_meV_per_atom": 10, "magnetic_order": "antiferromagnetic"}, "notes_on_the_results": {"notes": ["It isn't an altermagnet, since a translation takes one spin's atoms to the other's, which makes the two spins' bands the same at every k-point. None of the orders that were searched is one.", "The remaining notes are on the crystal's structure and ground state.", "In its magnetic order, a distortion shifts atoms by up to 0.02 Å, which is averaged out in the structure that is given."]}}